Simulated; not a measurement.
{"formula": "SnO", "space_group": "Cmce", "property": "Bader charges", "method": {"name": "r²SCAN+rVV10, with Bader's analysis of the density", "program": "our DFT code", "known_error": "In our tests on over 100 crystals, our DFT code's and VASP's mean charges of an element differed by 0.01 e in the median, and by about 0.3 e at most, in perchlorates, where our DFT code's match a calculation with all the electrons."}, "notes": ["A Bader charge is not an oxidation state: in a salt it's usually smaller, and in an alloy it also counts how the atoms share the space.", "Our own script averages the atoms' charges, and gives any maximum of the density on a bond between two like atoms of a non-metal or metalloid to those atoms.", "The values leave out spin–orbit coupling.", "The remaining notes are on the crystal's structure and ground state.", "The gap in r²SCAN+rVV10 is typically 20 to 30% too narrow, by our tests."], "caution": "The crystal's structure or ground state is in some doubt; see the notes after the results.", "structure": {"cell": {"a": 4.508, "b": 5.163, "c": 12.143}, "sites": [["Sn", "8f", 0, 0.1799, 0.1142], ["O", "8f", 0, 0.2209, 0.9392]], "relaxed_in": "r²SCAN+rVV10", "starting_structure": "a calculated one from the Materials Project"}, "values": {"mean_charges_e": {"Sn": 1.33, "O": -1.33}, "mean_basin_volumes_Å3": {"Sn": 22.2, "O": 13.1}}, "ground_state": {"method": "r²SCAN+rVV10", "program": "our DFT code", "energy_above_hull_meV_per_atom": 191, "magnetic_order": "none"}, "notes_on_the_results": {"notes": ["The remaining notes are on the crystal's structure and ground state.", "The crystal's relaxation began in space group Cmc2_1 with 8 atoms in the primitive cell, and ended within 0.03 Å of the higher symmetry of space group Cmce.", "Another structure of this formula, a measured one (COD 1100021) in space group P4/nmm, lies 152 meV per atom below the crystal."]}, "run_times": {"this_property": ["Our DFT code, r²SCAN+rVV10 single point with Bader charges (8 atoms, 256 k-points): 22 s on 4 vCPUs (Intel Xeon)."]}}